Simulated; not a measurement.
{"formula": "CoVS3", "space_group": "P2_1/m", "property": "refractive index and optical absorption", "method": {"name": "r²SCAN+rVV10 by independent particles, moved to HSE06's gap, without excitons, local fields, phonons or spin–orbit coupling", "program": "dft"}, "notes": ["HSE06 can open a false gap in a magnetic chalcogenide, pnictide or intermetallic compound of V, Cr, Fe, Co or Ni that is really a metal, or make a real gap far too wide: in one of our tests three times the measured one.", "The onsets share the error of HSE06's gap. In our tests on 44 magnetic insulators of 3d metals, HSE06 missed the measured gap, mostly an edge of absorption, by 0.7 eV on average, and was usually too wide.", "Coordinates of k are in the reciprocal axes of the conventional cell.", "The remaining notes are on the crystal's structure and ground state.", "Without a U, the gap in r²SCAN+rVV10 of a compound with moments on an open d shell can be several times too narrow.", "r²SCAN+rVV10 can choose the wrong magnetic order, or give one to a crystal that really has none."], "caution": "Some of these results are doubtful; see the notes after them.", "values": {"refractive_index_at_long_wavelengths": 4.13, "electronic_permittivity": 17.1, "refractive_index_at_589_nm": 4.43, "refractive_index_at_589_nm_by_polarisation": {"along b": 4.28, "nearly perpendicular to the bc plane": 4.05, "at 4° from c": 4.95}, "birefringence_at_long_wavelengths": 0.789, "birefringence_at_589_nm": 0.898, "abbe_number": null, "onset_of_direct_absorption_at_1_per_μm_eV": 1.45, "onset_above_band_gap_eV": 0.26, "onset_of_direct_absorption_at_10_per_μm_eV": 1.55, "direct_absorption_at_589_nm_per_μm": 47, "efficiency_of_an_ideal_solar_cell_0.5_μm_thick_by_direct_absorption_percent": 25.1}, "structure": {"cell": {"a": 5.928, "b": 3.308, "c": 8.792, "beta": 116.33}, "sites": [["Co", "2e", 0.2454, 0.25, 0.5101], ["V", "2e", 0.0187, 0.25, 0.156], ["S", "2e", 0.2613, 0.25, 1.0054], ["S", "2e", 0.6824, 0.25, 0.6482], ["S", "2e", 0.829, 0.25, 0.3513]], "relaxed_in": "r²SCAN+rVV10", "starting_structure": "a calculated one from the Alexandria database"}, "ground_state": {"method": "r²SCAN+rVV10", "program": "dft", "energy_above_hull_meV_per_atom": 37, "magnetic_order": "antiferromagnetic"}, "notes_on_the_results": {"notes": ["The shift to HSE06's gap, of 1.06 eV, is probably set by d or f levels. It would then be false for the other transitions, and this spectrum far from the real one.", "Every transition is moved up by 1.06 eV, which makes the least direct gap 1.45 eV, as in HSE06. The band gap in HSE06 is 1.19 eV, and without phonons nothing is absorbed between the two.", "The transition across r²SCAN+rVV10's least direct gap, at a point near k = (0.07, 0.22, 0.01), is weak: its Kane energy 2|p|²/m is 0.14 eV, as a mean over polarisations. No transition at that point up to 3.0 eV higher has a mean Kane energy of 1 eV. But absorption is strong just above that gap, so the transition across the least direct gap doesn't describe the edge.", "The polarisations' onsets lie close together: their spread, from where one reaches 1 per μm to where all do, is 0.05 eV.", "Up to 8 eV, the mean ε₂, smoothed by 0.1 eV, has peaks of 19 at 1.7 eV and 22 at 2.6 eV.", "Light of 589 nm lies above the direct gap, so the index there is the real part of a complex one, which we haven't tested and which can change fast with the wavelength. The mean index doesn't rise from 656 nm to 486, where it is 4.47 and 4.24, so it has no Abbe number.", "Sunlight (AM1.5G) offers 40.5 mA/cm² above the band gap of 1.19 eV, of which a film 500 nm thick on a mirror, with no reflection at its front, absorbs 30.7 by direct transitions. With only the radiative loss of a perfect absorber with that gap, a film's efficiency would be 25.1%. That is as uncertain as the absorption near the edge.", "The shift exceeds the gap that it corrects, so the strength of the absorption near the edge is uncertain. Where that absorption is strong, the index is uncertain too, even at long wavelengths. In a magnet one shift for all transitions is crude, and those within an ion's own shell, which colour many such crystals, are missing.", "If this gap lies between the filled and the empty d levels of Co, HSE06 may overstate it, since in pyrite it sets such levels over 1 eV farther apart than GW does (Zhang and Jiang, 2021, Front. Chem. 9, 747972). The onsets would then be too high, and the index too low.", "The remaining notes are on the crystal's structure and ground state.", "The crystal's relaxation moved far from the starting structure.", "The crystal's strongest bonds, judged by their lengths, formed layers before its relaxation, and now form a three-dimensional network."], "on_the_method": {"known_error": "In our test on pyrite, in which so large a shift was set by d levels, this method put the edge of absorption over 1 eV too high."}}, "run_times": {"this_property": ["HSE06 single point with band energies (10 atoms, 48 k-points, bands at 10 k-points, spin-polarised): 48 s on 16 vCPUs (AMD EPYC).", "r²SCAN+rVV10 single point with independent-particle optics, 2 runs (10 atoms, 270 k-points, spin-polarised): 75 s (1 k-point for the optics, 33 empty bands) and 4.7 min (53 empty bands, k·p interpolation between the k-points) on 16 vCPUs (AMD EPYC).", "Together these used 1.8 vCPU-hours."]}}